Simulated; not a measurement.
{"formula": "Sr2TiO4", "space_group": "I4/mmm", "property": "doping limits", "method": {"name": "r²SCAN supercells of the charged native defects, at one k-point, corrected for their size, and set against HSE06's band edges", "program": "VASP 6.6.1, with our DFT code for the band edges and the permittivity, and pydefect 0.10.1 for the correction", "known_error": "Where two crystals' limits differed by 0.75 eV or more, the one with the lower value had reached the higher measured carrier density in 26 of 26 p-type pairs, mostly against three oxides, and 36 of 47 n-type ones, and in wide gaps the limits can be too hopeful by 0.7 eV or more."}, "notes": ["The limits are from vacancies of Sr, Ti and O; interstitial Sr, Ti and O; the antisites O on Sr, O on Ti, Sr on O, Ti on O, Ti on Sr and Sr on Ti. Net charges are in brackets, with any spin. With its electrons paired, each is taken at its usual charges, or, if it has none, at growing charges of both signs, up to one that is too great for it, and beyond 4 only as far as its ions' full charges lead. Unpaired electrons are tried where one of those states has a level for them. A listed state needn't be the defect's stable one anywhere in the gap, and at a high charge may include carriers that the host traps beside it. The supercell has 63 atoms, and its images lie 10.4 Å apart. There, at one mean-value k-point, away from Γ, VASP relaxed 64 defect structures with PBEsol, and then, with r²SCAN, each defect's best at each charge that it held. A relaxation stops, often at its first step in the second functional, once it is predicted to gain under 4 meV more in the first or 8 meV in the second, and that gain is counted. One that runs out of steps may have up to 50 meV left. The size correction (after Kumagai and Oba) uses a static permittivity of 19 to 80 by axis.", "A limit is the Fermi level at which the first of these native defects costs nothing, and says nothing of whether a dopant dissolves or is shallow.", "Aligned by the mean electrostatic potential, HSE06's valence-band top lies 0.70 eV below r²SCAN's, and its conduction-band bottom 0.41 eV above r²SCAN's, whose gap is 2.41 eV with the supercell's settings. HSE06 can make a gap this wide too narrow, and both limits too hopeful. In our tests the limits were up to 0.7 eV too hopeful in main-group oxides and nitrides, and the gaps fell shortest in salts, while those of titanates and a tantalate were about right. The chemical potentials are bounded by the crystal's competing phases, calculated in our DFT code with r²SCAN at 0 K, and by O₂ at 1000 K and 1 bar, with free energies from CODATA and the NIST-JANAF tables. Any lower form of its own formula is ignored.", "The remaining notes are on the crystal's structure and ground state.", "The gap in r²SCAN is typically 20 to 30% too narrow, by our tests."], "caution": "The crystal's structure or ground state is in some doubt; see the notes after the results.", "structure": {"cell": {"a": 3.889, "c": 12.584}, "sites": [["Sr", "4e", 0, 0, 0.3547], ["Ti", "2a", 0, 0, 0], ["O", "4c", 0, 0.5, 0], ["O", "4e", 0, 0, 0.1579]], "relaxed_in": "r²SCAN", "starting_structure": "a measured one from the Crystallography Open Database"}, "values": {"host_band_gap_eV": 3.52, "p_type_limit_above_valence_band_eV": 0.89, "n_type_limit_below_conduction_band_eV": -1.47, "growth_for_these_limits": "the best for each doping"}, "ground_state": {"method": "r²SCAN", "program": "our DFT code", "energy_above_hull_meV_per_atom": 0, "magnetic_order": "none"}, "notes_on_the_results": {"notes": ["p-type limit: 0.89 eV, counted from the valence-band top into the gap. With the Fermi level there, the O vacancy (2+) costs nothing. This is in the growth that favours p-type doping most, with chemical potentials, counted from the elements at 0 K, of −4.85 eV for Sr, −9.32 eV for Ti and −1.10 eV for O, in equilibrium with O₂ gas at 1000 K and 1 bar and solid SrO from the Materials Project.", "In that growth, with the Fermi level at the valence-band top, the formation energies, in the order in which the donors would pin it, are −1.79 eV for the O vacancy (2+), −3.03 eV for Ti on O (6+), −1.62 eV for interstitial Ti (4+), −0.03 eV for Ti on Sr (2+), 0.34 eV for Ti on O (5+, spin 1/2), 0.72 eV for Sr on O (4+), 1.63 eV for interstitial Sr (2+), 3.34 eV for Ti on O (4+), 7.72 eV for Sr on O (3+, spin 1/2), 11.34 eV for Sr on O (2+), 6.02 eV for O on Ti (+, spin 1/2) and 12.26 eV for Ti on O (2+). Around the O vacancy (2+), its nearest Ti (at first 1.99 Å away) moves about 0.2 Å outwards.", "n-type limit: −1.47 eV, counted from the conduction-band bottom into the gap, and so inside the band. Only with the Fermi level there would the Ti vacancy (4−) cost nothing. This is in the growth that favours n-type doping most, with chemical potentials, counted from the elements at 0 K, of −0.26 eV for Sr, −0.14 eV for Ti and −5.69 eV for O, in equilibrium with solid SrO from the Materials Project and solid Ti₃O from the Materials Project.", "In that growth, with the Fermi level at the conduction-band bottom, the formation energies, in the order in which the acceptors would pin it, are 5.88 eV for the Ti vacancy (4−), 3.25 eV for the Sr vacancy (2−), 10.78 eV for O on Ti (6−), 8.01 eV for O on Sr (4−), 4.34 eV for interstitial O (2−), 11.55 eV for O on Ti (5−, spin 1/2), 7.81 eV for the Ti vacancy (3−, spin 1/2), 5.40 eV for Sr on Ti (2−), 11.68 eV for O on Ti (4−), 9.25 eV for O on Sr (3−, spin 1/2), 13.66 eV for O on Ti (3−, spin 1/2), 9.75 eV for O on Sr (2−), 5.66 eV for interstitial O (−, spin 1/2), 7.41 eV for Sr on Ti (−, spin 1/2), 16.38 eV for O on Ti (2−), 11.28 eV for O on Sr (−, spin 1/2) and 18.56 eV for O on Ti (−, spin 1/2). Around the Ti vacancy (4−), its 6 nearest O (at first 1.94 to 1.99 Å away) move by 0.1 to 0.3 Å outwards.", "O on Sr (2+), O on Sr (+) and O on Ti (2+) are left out, since each doesn't hold that charge here, and takes electrons from the valence band or from distant atoms. Ti on O (3+), Sr on O (2−), Sr on O (−), Ti on O (2−) and Ti on O (−) are left out, since each doesn't hold that charge here, and gives electrons to the conduction band or to distant atoms. Whether a defect holds a charge was tested only in PBEsol or r²SCAN, so a state that is left out might be held with the Fermi level between r²SCAN's band edge and HSE06's. The n-type limit lies beyond r²SCAN's own band edge, so such a state could pin the Fermi level sooner. A hole or an electron in a wide orbital that is made of a band's own states is taken to move with that band's edge from r²SCAN to HSE06. The formation energies above include that change, which is 0.81 eV for Sr on O (2+) and 0.41 eV for Sr on O (3+, spin 1/2). Far inside a band, a charge state that wasn't calculated can form first. So may one that the defect doesn't hold at the band's edge. Such a limit can therefore be too hopeful, by up to about 1 eV.", "The remaining notes are on the crystal's structure and ground state.", "Learned potentials relaxed some other structures of this formula and put them higher, and DFT didn't calculate them, so one may still be lower."]}, "run_times": {"this_property": ["Our DFT code, r²SCAN single point (7 atoms, 100 k-points): 4 s on 4 vCPUs (Intel Xeon 6975P-C).", "Our DFT code, HSE06 single point with band energies (7 atoms, 147 k-points, bands at 4 k-points): 29 s on 16 vCPUs (AMD EPYC).", "Our DFT code, r²SCAN single point with band energies (7 atoms, 243 k-points, bands at 4 k-points): 5 s on 4 vCPUs (AMD EPYC).", "Our DFT code, r²SCAN DFPT Γ-point phonons, permittivity and Born charges with their ground state (7 atoms, 147 k-points, further k-points of its own for the field's response): 22 s on 4 vCPUs (Intel Xeon 6975P-C).", "pydefect, finite-size charge corrections, 93 runs: 2 to 4 s each on 4 vCPUs, summing to 3.5 min.", "Its runs, timed or not, include those on the perfect crystal, and any on an element, but not those behind its hull of competing phases."]}}